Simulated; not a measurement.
{"material": "amorphous SiO₂/largely crystalline HfO₂ with an oxide layer of 75% Ti and 25% W", "family": "dipole layers between amorphous silica and largely crystalline hafnia", "design": {"dopant": "W", "codopant": "Ti", "share": 75}, "added_cations_1e14_per_cm2": {"Ti": 5.44, "W": 1.81}, "method": "Learned potentials made this structure. NEP89 quenched the two films, and PET-MAD relaxed them, and then, with every mass set to 25 u, melted the middle of the stack at 5000 K, held it at 3200 K for 4.5 ps, cooled it to 1400 K in 9 ps and then to 100 K, and relaxed it. r²SCAN at 500 eV (PAW, Γ point, dipole correction) then relaxed it for up to 12 steps, towards 0.12 eV/Å. Atoms tagged 0 stayed where the potentials put them, and those tagged 2 moved as one body. The undoped stacks' and crystalline oxides' values were calculated beforehand in the DFT code, with the same PAW files. A threshold shift is the vacuum step of a blank, which is the same stack with a layer of HfO₂, less this stack's.", "check_against_measurements": "This method missed its check: for six elements, differences between mean shifts were 0.32 V off, where 0.25 was allowed and predicting no change gives 0.44. That supports a large change's direction, and not its size. The other quantities are unchecked. Measured with Ti alone, in other stacks: about +0.25 V for 1 nm of its oxide (Maeng et al., Applied Physics Letters 96, 082905, 2010). No measured shift was compared for W.", "limits": "There is no silicon channel, gate metal or fixed charge, and the layer was put at the interface by hand. The potentials have no explicit long-range electrostatics. PET-MAD's energies favour large dipoles more than r²SCAN's do, so it probably exaggerates differences between layers. The slab's free faces can set its gap. The melt's height is fixed by an assumed volume for each oxide, which the added thickness mostly repeats.", "note": "This is one small glass. Its step scatters from glass to glass by 0.6 to 1.2 V, depending on the layer, so only the mean of many is a prediction. A state's shares are as the DFT code divides it among the atoms, and another division would give other shares.", "zero_of_the_shifts": "The blank only adds HfO₂ to HfO₂, which should shift nothing, yet its vacuum step lies 0.26 ± 0.05 V from that of the stack with no layer, for an unknown cause. So the zero of these shifts is unsure by about that much, and those from the blank were mostly more negative than the measured ones. This layer's mean shift is negative from the blank and positive from the stack with no layer, so the calculation doesn't show which way it moves a threshold.", "threshold_shift_of_all_cells_V": {"mean": -0.244, "standard_error": 0.078, "cells": 125, "mean_from_the_stack_with_no_layer": 0.011}, "r2SCAN": {"vacuum_step_hafnia_less_silica_eV": -1.511, "slab_gap_eV": 3.383, "highest_filled_state_shares": {"O": 0.95, "Si": 0.0, "Hf": 0.03, "Ti": 0.01, "W": 0.0}, "lowest_empty_state_shares": {"O": 0.31, "Si": 0.0, "Hf": 0.04, "Ti": 0.31, "W": 0.34}, "threshold_shift_V": -0.184, "largest_force_left_eV_per_angstrom": 0.105, "dopants": {"Ti": {"effective_coordination_number": 4.2, "oxygen_bond_angstrom": 1.867, "share_of_its_oxygens_on_Si": 0.18, "share_of_its_oxygens_on_Hf": 0.68}, "W": {"effective_coordination_number": 4.26, "oxygen_bond_angstrom": 1.815, "share_of_its_oxygens_on_Si": 0.0, "share_of_its_oxygens_on_Hf": 0.67}}, "Si_O_Si_bridges": 45, "oxygens_on_one_Si": 6, "O_O_bonds": 0}, "structure_from_the_learned_potentials": {"cell_angstrom": [10.5, 10.5, 29.0], "elements": "O O O O O Si Si O O O O O O O Si O O Si O O O Si Si Si Si O O Si O O O Si O Si O O O O O O O Si O O O Si O Si O O Si Si O O Si O Si O O Si Si O O O Si O Si O O Si O Si O O O O Hf Hf O Hf Hf O O O O O O O O Hf O O Hf Hf O Hf O Hf Hf O O O Hf O Hf Hf O Hf O Hf O O O O Hf O Hf Hf O Hf O Hf O Hf O O O O O O O O O O O O O O O Hf Hf Hf O O O O O O Ti O O O Ti W O O O O O O O Ti O O W O O Ti Ti Ti", "tags": "00010000110000011110000101110100111110010010011010111110110100111001111021121221221111122221212221111121122211212212122211121112221211222121211211111111111111111111111111", "positions_angstrom": [[8.595, 2.858, 5.04], [7.49, 2.323, 7.351], [4.572, 2.184, 7.635], [4.964, 5.386, 11.841], [8.938, 7.068, 8.292], [7.246, 3.088, 5.942], [4.482, 1.883, 6.046], [7.182, 4.684, 6.224], [7.378, 3.541, 11.816], [5.042, 0.35, 9.167], [0.291, 10.341, 7.705], [3.583, 8.041, 5.589], [9.866, 8.601, 5.999], [5.073, 6.066, 6.153], [10.054, 2.414, 5.643], [10.486, 5.047, 11.893], [5.968, 2.126, 15.867], [4.962, 1.987, 9.172], [3.754, 2.278, 10.198], [5.875, 2.416, 5.362], [7.478, 7.368, 6.19], [3.532, 6.531, 6.193], [8.811, 2.454, 8.273], [6.043, 8.618, 10.96], [6.568, 6.095, 6.727], [8.695, 3.629, 9.344], [10.338, 7.459, 11.497], [3.577, 2.393, 11.804], [2.935, 6.519, 7.713], [3.454, 4.948, 9.733], [10.207, 0.818, 5.305], [3.209, 9.513, 6.176], [2.907, 3.83, 12.091], [10.105, 9.091, 11.602], [2.68, 10.018, 10.234], [2.601, 1.216, 12.298], [8.971, 1.133, 9.175], [2.65, 5.409, 5.379], [6.499, 6.269, 8.348], [6.168, 3.018, 9.609], [4.184, 0.282, 5.801], [2.167, 3.931, 5.92], [1.012, 5.81, 9.481], [8.343, 9.506, 7.818], [10.048, 2.59, 7.253], [7.688, 6.734, 9.327], [5.035, 2.269, 12.498], [9.527, 10.202, 8.715], [7.613, 5.529, 10.393], [0.786, 3.398, 5.216], [3.45, 5.178, 11.352], [2.466, 10.16, 11.844], [9.962, 9.462, 10.047], [4.784, 8.497, 9.927], [0.807, 6.18, 11.07], [2.064, 4.099, 7.554], [3.898, 9.676, 9.216], [3.588, 9.332, 12.636], [1.741, 9.798, 5.581], [7.39, 3.915, 10.264], [8.673, 8.107, 7.023], [3.147, 9.31, 7.778], [8.848, 9.65, 12.487], [6.471, 10.107, 11.481], [7.395, 10.365, 12.812], [3.262, 2.797, 5.515], [2.335, 5.307, 8.625], [7.349, 8.048, 10.185], [7.405, 1.457, 13.166], [6.494, 2.794, 12.953], [7.942, 6.325, 13.238], [0.245, 10.005, 6.115], [4.05, 2.409, 23.893], [5.125, 2.427, 20.284], [2.128, 4.479, 18.871], [1.608, 2.409, 23.953], [8.579, 7.265, 20.044], [2.758, 4.158, 23.528], [9.258, 7.658, 21.939], [1.023, 2.614, 18.566], [0.169, 5.907, 22.429], [9.299, 9.413, 23.889], [4.676, 5.845, 20.277], [8.105, 7.661, 18.16], [2.223, 7.39, 19.136], [6.491, 8.72, 16.462], [0.899, 10.114, 15.615], [9.298, 2.412, 23.892], [6.857, 2.41, 23.946], [2.757, 0.658, 23.527], [6.538, 0.66, 22.128], [0.156, 0.614, 18.247], [8.004, 4.16, 23.52], [4.076, 4.041, 19.54], [1.608, 9.406, 23.952], [0.171, 2.41, 22.423], [9.26, 0.666, 21.935], [8.98, 0.449, 19.684], [4.268, 0.663, 19.647], [2.795, 8.535, 15.119], [0.282, 6.872, 14.231], [5.332, 9.427, 20.302], [2.757, 7.657, 23.529], [4.523, 10.3, 15.358], [6.156, 4.034, 16.244], [5.419, 5.91, 22.419], [6.533, 4.16, 22.129], [8.004, 7.659, 23.521], [7.981, 3.446, 17.05], [8.714, 3.882, 19.961], [4.01, 0.66, 21.941], [5.782, 7.805, 12.35], [6.857, 5.911, 23.945], [4.051, 9.412, 23.899], [4.043, 7.753, 19.876], [4.009, 7.664, 21.942], [1.335, 9.362, 18.897], [8.007, 0.66, 23.519], [1.286, 0.659, 22.137], [0.173, 9.408, 22.422], [10.329, 6.257, 20.09], [0.961, 6.051, 18.288], [10.483, 2.404, 20.27], [5.42, 2.41, 22.42], [5.595, 0.224, 18.093], [7.645, 5.556, 20.031], [7.912, 2.138, 19.743], [1.284, 4.161, 22.142], [1.61, 5.908, 23.96], [4.053, 5.91, 23.896], [10.427, 9.424, 20.288], [6.858, 9.411, 23.947], [2.898, 9.65, 20.07], [7.82, 9.281, 20.062], [9.255, 4.166, 21.936], [4.006, 4.164, 21.939], [9.299, 5.909, 23.9], [8.156, 10.384, 17.778], [1.286, 7.654, 22.14], [6.618, 0.317, 16.075], [5.419, 9.411, 22.423], [4.72, 8.64, 14.08], [2.852, 2.073, 19.145], [6.535, 7.661, 22.13], [5.14, 6.68, 14.48], [0.957, 9.714, 12.221], [5.396, 7.741, 18.473], [0.362, 3.021, 16.556], [1.188, 7.675, 15.658], [9.837, 5.926, 16.808], [0.528, 8.221, 17.454], [6.592, 9.737, 14.096], [6.537, 9.132, 18.582], [2.722, 0.038, 15.881], [10.059, 4.202, 18.499], [2.833, 10.294, 17.653], [7.268, 5.749, 16.031], [8.575, 0.667, 15.448], [4.98, 4.202, 17.804], [6.265, 4.034, 14.036], [2.645, 1.733, 15.674], [9.607, 10.144, 16.396], [2.338, 6.345, 11.649], [1.878, 6.276, 16.462], [9.499, 4.193, 16.403], [9.138, 8.519, 15.682], [9.432, 4.333, 14.604], [9.658, 5.785, 13.358], [6.109, 5.982, 13.174], [7.8, 7.451, 16.398]]}, "structure_after_r2SCAN": {"cell_angstrom": [10.5, 10.5, 29.0], "elements": "O O O O O Si Si O O O O O O O Si O O Si O O O Si Si Si Si O O Si O O O Si O Si O O O O O O O Si O O O Si O Si O O Si Si O O Si O Si O O Si Si O O O Si O Si O O Si O Si O O O O Hf Hf O Hf Hf O O O O O O O O Hf O O Hf Hf O Hf O Hf Hf O O O Hf O Hf Hf O Hf O Hf O O O O Hf O Hf Hf O Hf O Hf O Hf O O O O O O O O O O O O O O O Hf Hf Hf O O O O O O Ti O O O Ti W O O O O O O O Ti O O W O O Ti Ti Ti", "tags": "00010000110000011110000101110100111110010010011010111110110100111001111021121221221111122221212221111121122211212212122211121112221211222121211211111111111111111111111111", "positions_angstrom": [[8.595, 2.858, 5.04], [7.49, 2.323, 7.351], [4.572, 2.184, 7.635], [4.959, 5.116, 11.829], [8.938, 7.068, 8.292], [7.246, 3.088, 5.942], [4.482, 1.883, 6.046], [7.182, 4.684, 6.224], [7.391, 3.402, 11.821], [5.065, 0.281, 9.148], [0.291, 10.341, 7.705], [3.583, 8.041, 5.589], [9.866, 8.601, 5.999], [5.073, 6.066, 6.153], [10.054, 2.414, 5.643], [10.474, 4.857, 11.775], [6.128, 1.542, 15.806], [4.95, 1.915, 9.158], [3.718, 2.172, 10.16], [5.875, 2.416, 5.362], [7.478, 7.368, 6.19], [3.532, 6.531, 6.193], [8.811, 2.454, 8.273], [6.07, 8.453, 10.942], [6.568, 6.095, 6.727], [8.673, 3.626, 9.344], [10.369, 7.352, 11.42], [3.575, 2.221, 11.77], [2.935, 6.519, 7.713], [3.435, 4.868, 9.724], [10.207, 0.818, 5.305], [3.209, 9.513, 6.176], [2.886, 3.645, 12.088], [10.145, 8.965, 11.56], [2.746, 9.856, 10.271], [2.625, 1.044, 12.291], [8.969, 1.132, 9.175], [2.65, 5.409, 5.379], [6.499, 6.269, 8.348], [6.152, 2.939, 9.627], [4.184, 0.282, 5.801], [2.167, 3.931, 5.92], [1.016, 5.788, 9.467], [8.343, 9.506, 7.818], [10.048, 2.59, 7.253], [7.71, 6.668, 9.325], [5.064, 2.047, 12.394], [9.527, 10.202, 8.715], [7.546, 5.465, 10.413], [0.786, 3.398, 5.216], [3.428, 4.994, 11.351], [2.512, 9.981, 11.874], [9.986, 9.45, 10.037], [4.838, 8.391, 9.877], [0.803, 6.065, 11.066], [2.064, 4.099, 7.554], [3.937, 9.591, 9.209], [3.62, 9.162, 12.709], [1.741, 9.798, 5.581], [7.362, 3.842, 10.272], [8.673, 8.107, 7.023], [3.147, 9.31, 7.778], [8.882, 9.461, 12.463], [6.445, 9.925, 11.526], [7.435, 10.136, 12.813], [3.262, 2.797, 5.515], [2.335, 5.307, 8.625], [7.418, 7.985, 10.182], [7.45, 1.232, 13.142], [6.514, 2.534, 12.898], [8.046, 5.93, 13.353], [0.245, 10.005, 6.115], [4.305, 1.617, 23.851], [5.373, 1.635, 20.254], [2.39, 3.705, 18.746], [1.863, 1.616, 23.912], [8.921, 6.572, 19.947], [3.013, 3.365, 23.486], [9.513, 6.865, 21.897], [1.263, 1.85, 18.514], [0.424, 5.115, 22.387], [9.554, 8.62, 23.847], [4.936, 5.067, 20.239], [8.295, 6.992, 18.099], [2.504, 6.618, 19.034], [6.696, 8.141, 16.405], [1.056, 9.489, 15.635], [9.553, 1.62, 23.85], [7.112, 1.618, 23.904], [3.012, -0.135, 23.485], [6.792, -0.132, 22.086], [0.346, -0.141, 18.244], [8.259, 3.367, 23.478], [4.301, 3.251, 19.533], [1.863, 8.614, 23.91], [0.426, 1.617, 22.381], [9.515, -0.126, 21.894], [9.215, -0.284, 19.67], [4.462, -0.102, 19.648], [2.942, 7.975, 15.06], [0.412, 6.266, 14.187], [5.572, 8.652, 20.261], [3.012, 6.864, 23.487], [4.687, 9.684, 15.498], [6.325, 3.438, 16.216], [5.674, 5.118, 22.377], [6.788, 3.368, 22.088], [8.259, 6.866, 23.479], [8.185, 2.799, 16.935], [9.004, 3.162, 19.908], [4.265, -0.132, 21.9], [5.844, 7.523, 12.268], [7.112, 5.118, 23.903], [4.305, 8.62, 23.857], [4.302, 6.958, 19.817], [4.264, 6.871, 21.9], [1.574, 8.575, 18.865], [8.262, -0.132, 23.477], [1.541, -0.134, 22.096], [0.428, 8.615, 22.38], [10.633, 5.49, 19.988], [1.245, 5.282, 18.18], [10.747, 1.664, 20.233], [5.675, 1.617, 22.378], [5.785, -0.474, 18.098], [7.976, 4.868, 20.002], [8.183, 1.425, 19.723], [1.539, 3.368, 22.1], [1.865, 5.115, 23.918], [4.308, 5.118, 23.854], [10.645, 8.598, 20.234], [7.113, 8.618, 23.905], [3.122, 8.839, 20.051], [8.056, 8.551, 20.047], [9.51, 3.373, 21.895], [4.261, 3.371, 21.897], [9.554, 5.117, 23.859], [8.34, 9.722, 17.785], [1.54, 6.862, 22.098], [6.777, -0.249, 16.125], [5.674, 8.618, 22.382], [4.826, 8.269, 14.005], [3.06, 1.342, 19.222], [6.79, 6.868, 22.088], [5.295, 6.34, 14.419], [1.0, 9.535, 12.225], [5.617, 7.024, 18.381], [0.559, 2.207, 16.472], [1.367, 7.018, 15.617], [10.104, 5.134, 16.74], [0.754, 7.442, 17.426], [6.676, 9.424, 14.077], [6.752, 8.418, 18.568], [2.862, -0.587, 15.902], [10.32, 3.41, 18.413], [2.967, 9.688, 17.681], [7.377, 5.168, 16.072], [8.733, 0.078, 15.455], [5.2, 3.473, 17.82], [6.277, 3.68, 14.052], [2.824, 1.107, 15.668], [9.764, 9.535, 16.386], [2.326, 6.163, 11.686], [2.125, 5.606, 16.328], [9.749, 3.424, 16.3], [9.365, 7.896, 15.678], [9.603, 3.665, 14.507], [9.713, 5.226, 13.391], [6.204, 5.64, 13.105], [7.955, 6.854, 16.324]]}, "run_times": ["melt and quench of 2 cells with the learned potential PET-MAD, 64 runs (170 atoms): 3,708 to 6,446 s each on 4 vCPUs (AMD EPYC).", "r²SCAN relaxation, 128 runs (170 atoms): 111 to 1,023 s each on 16 vCPUs (AMD EPYC, Intel Xeon).", "HSE06 single point, 4 runs (170 atoms): 633 to 946 s each on 16 vCPUs (AMD EPYC, Intel Xeon)."]}